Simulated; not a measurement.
{"formula": "RbK2LiH4", "space_group": "Cmcm", "property": "effective masses", "method": {"name": "r²SCAN without spin–orbit coupling or phonons, as the bare bands' conductivity masses, averaged over each edge's carriers at 300 K", "program": "The DFT code and BoltzTraP2 26.3.1", "known_error": "We have no test on bands as narrow as its holes', whose masses depend strongly on the functional, and whose real carriers often hop as small polarons, while in our tests the electrons' masses of 12 semiconductors were 8% off HSE06's."}, "notes": ["A carrier's mass is the harmonic mean over directions.", "The distance to the next band is the least at one k-point, among the states within 0.1 eV of the edge.", "Coordinates of k are in the reciprocal axes of the conventional cell.", "The remaining notes are on the crystal's structure and ground state.", "The gap in r²SCAN is typically 20 to 30% too narrow, by our tests."], "values": {"electron_mass_mₑ": 0.74, "electron_masses_by_direction_mₑ": {"along a": 0.59, "along c": 0.73, "along b": 0.99}, "electron_density_of_states_mass_mₑ": 1.2, "effective_density_of_conduction_states_at_300_K_per_cm3": 3.5e+19, "conduction_bottom_at": "near k = (0.41, 1, 0)", "distance_to_the_next_conduction_band_eV": 0.43, "hole_mass_mₑ": 5.6, "hole_masses_by_direction_mₑ": {"along a": 3.4, "along c": 7.5, "along b": 9.4}, "hole_density_of_states_mass_mₑ": 9.0, "effective_density_of_valence_states_at_300_K_per_cm3": 6.8e+20, "valence_top_at": "near k = (0.53, 0.08, 0)", "distance_to_the_next_valence_band_eV": 0.0}, "structure": {"cell": {"a": 3.847, "b": 12.995, "c": 13.207}, "sites": [["Rb", "4c", 0, 0.0993, 0.25], ["K", "8f", 0, 0.3651, 0.0459], ["Li", "4c", 0, 0.819, 0.25], ["H", "4a", 0, 0, 0], ["H", "4c", 0, 0.3992, 0.25], ["H", "8f", 0, 0.2635, 0.6349]], "relaxed_in": "r²SCAN", "starting_structure": "a calculated one from the Alexandria database"}, "ground_state": {"method": "r²SCAN", "program": "dft", "energy_above_hull_meV_per_atom": 35, "magnetic_order": "none"}, "run_times": {"this_property": ["r²SCAN single point with band energies, 6 runs (16 atoms, 40 k-points): from 5 s (bands at 42 k-points) to 13 s (bands at 320 k-points) on 16 vCPUs, summing to 58 s.", "r²SCAN single point with band energies (16 atoms, 40 k-points, bands at 2 k-points): 11 s on 4 vCPUs (Intel Xeon).", "BoltzTraP2, band interpolation and Boltzmann transport (16 atoms, 7 bands, 570 irreducible k-points): 16 s on 4 vCPUs (AMD EPYC).", "Together these used 17 vCPU-minutes."]}}